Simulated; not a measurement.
{"formula": "CsCr(NH3)6(ClO4)2Cl2", "space_group": "R-3", "property": "electric field gradients and quadrupole couplings", "method": {"name": "r²SCAN+U+rVV10 (U = 1 eV on Cr)", "program": "dft", "known_error": "In our tests on 74 crystals, none a known magnet or with a U, 83 quadrupole couplings lay typically 10% from the measured ones, but small ones can be far off, and in four salts with nearly degenerate d orbitals Fe's Mössbauer splittings were mostly 1.6 to 3 times too large."}, "notes": ["The gradients are for atoms at rest. Vzz is the tensor's principal value of largest size. A coupling is the size of eQVzz/h, for the isotope's tabulated quadrupole moment Q (Stone, IAEA, INDC(NDS)-0833, 2021). A site's number counts its element's sites in the structure's order.", "The gradients are those of the magnetic state, whose order, uneven filling of the orbitals or slight distortion can give a site a gradient or an asymmetry that the structure's symmetry forbids. Where it makes a site's atoms differ, the largest is given. An NQR line leaves out the hyperfine field of that order, which would split it.", "Our tests had no ²H, and no ¹⁴N in a molecule. Where water or a CH₃, NH₃ or NH₄ group turns, a measured coupling is an average, and can be far smaller.", "The remaining notes are on the crystal's structure and ground state.", "In our tests on oxides, the gap in r²SCAN with a U missed measured ones by 0.5 eV on average, and was about as often too wide as too narrow.", "r²SCAN+U+rVV10 can choose the wrong magnetic order, or give one to a crystal that really has none."], "caution": "The crystal's structure or ground state is in some doubt; see the notes after the results.", "values": {"sites": {"Cs": {"Vzz_1e21_V_per_m2": 3.22, "asymmetry": 0.0, "isotope": "133Cs", "quadrupole_coupling_size_MHz": 0.267, "highest_NQR_line_MHz": 0.057}, "Cr": {"Vzz_1e21_V_per_m2": 0.015, "asymmetry": 0.0, "isotope": "53Cr", "quadrupole_coupling_size_MHz": 0.054, "highest_NQR_line_MHz": 0.027}, "O1": {"Vzz_1e21_V_per_m2": 19.7, "asymmetry": 0.0, "isotope": "17O", "quadrupole_coupling_size_MHz": 12.2, "highest_NQR_line_MHz": 3.65}, "O2": {"Vzz_1e21_V_per_m2": 19.7, "asymmetry": 0.01, "isotope": "17O", "quadrupole_coupling_size_MHz": 12.2, "highest_NQR_line_MHz": 3.65}, "N": {"Vzz_1e21_V_per_m2": -4.48, "asymmetry": 0.02, "isotope": "14N", "quadrupole_coupling_size_MHz": 2.21, "highest_NQR_line_MHz": 1.67}, "H1": {"Vzz_1e21_V_per_m2": 3.18, "asymmetry": 0.07, "isotope": "2H", "quadrupole_coupling_size_MHz": 0.22, "highest_NQR_line_MHz": 0.168}, "H2": {"Vzz_1e21_V_per_m2": 3.24, "asymmetry": 0.05, "isotope": "2H", "quadrupole_coupling_size_MHz": 0.224, "highest_NQR_line_MHz": 0.171}, "H3": {"Vzz_1e21_V_per_m2": 3.4, "asymmetry": 0.06, "isotope": "2H", "quadrupole_coupling_size_MHz": 0.235, "highest_NQR_line_MHz": 0.18}, "Cl1": {"Vzz_1e21_V_per_m2": 0.096, "asymmetry": 0.0, "Vzz_axis": "along c", "isotope": "35Cl", "quadrupole_coupling_size_MHz": 0.19, "highest_NQR_line_MHz": 0.095}, "Cl2": {"Vzz_1e21_V_per_m2": 0.11, "asymmetry": 0.0, "Vzz_axis": "along c (towards a neighbouring O)", "isotope": "35Cl", "quadrupole_coupling_size_MHz": 0.217, "highest_NQR_line_MHz": 0.108}}}, "structure": {"cell": {"a": 7.237, "c": 27.103}, "sites": [["Cs", "3a", 0, 0, 0], ["Cr", "3b", 0, 0, 0.5], ["O", "6c", 0, 0, 0.3648], ["O", "18f", 0.0693, 0.2134, 0.7067], ["N", "18f", 0.0661, 0.5765, 0.1227], ["H", "18f", 0.0369, 0.3257, 0.551], ["H", "18f", 0.0707, 0.5325, 0.8597], ["H", "18f", 0.0687, 0.5134, 0.0893], ["Cl", "6c", 0, 0, 0.1297], ["Cl", "6c", 0, 0, 0.3112]], "relaxed_in": "r²SCAN+U+rVV10 (U = 1 eV on Cr)", "starting_structure": "a measured one from the Crystallography Open Database"}, "ground_state": {"method": "r²SCAN+U+rVV10", "program": "dft", "energy_above_hull_meV_per_atom": 406, "magnetic_order": "ferromagnetic", "kind_of_order_is_decided_in_this_method": false}, "notes_on_the_results": {"notes": ["By Löwdin's projections, Cl1's p orbital along the axis of Vzz holds 1.87 electrons, and the two across it 1.89 each on average; Cl2's p orbital along the axis of Vzz holds 1.01 electrons, and the two across it 1.00 each on average. These counts move charge from anions to cations, so they compare only between sites with like neighbours, and to about 0.03 electron. In our tests an imbalance of under 0.2 electron followed the gradient poorly.", "The remaining notes are on the crystal's structure and ground state.", "The magnetic order is undecided, since the lowest states are too close to rank with confidence. The spins lie 7.2 Å or more apart and hardly couple, so they would be paramagnetic at all but the lowest temperatures."]}, "run_times": {"this_property": ["r²SCAN+U+rVV10 single point with electric field gradients (38 atoms, 108 k-points, spin-polarised): 43 s on 16 vCPUs (AMD EPYC).", "r²SCAN+U+rVV10 single point (38 atoms, 108 k-points, spin-polarised): 35 s on 16 vCPUs (AMD EPYC).", "Together these used 21 vCPU-minutes."]}}